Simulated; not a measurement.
{"title": "GeH₃* + H* → GeH₂* + H₂(g), at two neighbouring atoms of a step's edge (Si–GeH₃ and Si–H) on otherwise H-covered Si(001)-2×1 with unrebonded SB steps", "sort": "elimination from an adsorbed fragment", "process": "epitaxy on Si from the vapour, or its doping, pretreatment or contamination", "equation": "GeH₃* + H* → GeH₂* + H₂(g)", "surface": "H-covered Si(001)-2×1 with unrebonded SB steps: a strip of the top layer, three dimers long, that repeats every eight surface spacings. The steps cross its dimer rows, and each atom of their edges keeps a dangling bond. Each dangling bond bears H, except at the reacting site. The site is two neighbouring atoms of a step's edge (Si and Si), of which the first bears GeH₃ and the second H. In the equation, * marks a group on the surface.", "series": [{"series": "elimination from an adsorbed fragment, as the face changes (reaction: GeH₃* + H* → GeH₂* + H₂(g); crystal: Si; cover of the other sites: H)", "what_changes": "the face", "here": "(001)-2×1 with unrebonded SB steps, at two neighbouring atoms of a step's edge (Si–GeH₃ and Si–H)"}, {"series": "elimination from an adsorbed fragment, as the reaction changes (crystal: Si; face: (001)-2×1 with unrebonded SB steps; cover of the other sites: H; site: two neighbouring atoms of a step's edge)", "what_changes": "the reaction", "here": "GeH₃* + H* → GeH₂* + H₂(g), at two neighbouring atoms of a step's edge (Si–GeH₃ and Si–H)"}], "method": {"slab": "The slab has 7 atomic layers, and was built at the bulk's r²SCAN+rVV10 lattice constants. Its lowest two layers are held, as is the underside's ending of H. The top's reconstruction and cover were chosen, and weren't tested against others. For this record DFT relaxed all but the 128 held atoms of the slab's 307 (GeSi₂₀₄H₁₀₂), in a periodic cell of 15.37 by 30.75 Å at 90° (4.73 nm²) that is 27.5 Å high.", "dft": "Plane-wave PAW DFT in our DFT code, with a cutoff of 510 eV (around which the plane waves fade out), the single k-point (0.25, 0.25), Gaussian smearing of 0.02 eV and a dipole correction. Each gas is one molecule in a box, at the same cutoff. Structures were converged on r²SCAN+rVV10's own forces, to 0.03 eV/Å unless a doubt says otherwise, by our optimiser, in which a learned potential only chooses the next point. Each energy is then a single point with a search for lower electronic states, magnetic ones included. The values in HSE06-D3(BJ), rev-vdW-DF2 and RPBE are such single points on r²SCAN+rVV10's structures, and not those methods' own minima or saddles. RPBE has no dispersion term, so can put a state that dispersion binds, as it does a large adsorbed molecule, far too high.", "search": "Paths were searched with the potential PET-MAD (PET-MAD-S 1.6, learned from r²SCAN without spin), with D3(BJ) added. From 6 choices of reacting atoms it relaxed 109 poses with the bonds half made, tried to climb from 7 of them to saddles, and drove the bonds from 10 other starts, and found 9 paths, repeats included. The choices were of these sorts: the group's H leaves with the other site's H; the group's H leaves with the other site's H, and its Ge atom bonds to that site. 2 of the lowest paths were then tried in DFT. The record gives one that runs downhill from the gas if there is one, and otherwise the lowest, preferring those without side reactions. Each saddle has a negative curvature in DFT, and was followed down on both sides. A lower path, or another reaction altogether, may exist.", "zero_point_terms": "They are harmonic, from the vibrations of 13 atoms at and around the reacting bonds, with all the others held. Each is for r²SCAN+rVV10's own states, and needn't suit a method whose value is between others."}, "known_errors": ["This sort of step hasn't been checked against measurements. Where 17 of our saddles' energies from the gas were set against experiments, mostly for small molecules on silicon and metals, r²SCAN+rVV10 was off by 0.38 eV on average (70% of their mean size), and too low in 16. On the same structures the error was 0.30 eV (55%) in rev-vdW-DF2, 0.28 eV (51%) in RPBE.", "In 94 random steps of this kind, a second search with two to four times the tries found a path more than 0.1 eV lower, or one with no barrier, in 6, where barriers averaged 1.0 eV. Six slower ones hadn't ended, and neither search can find a mechanism that wasn't among its routes.", "On our structures, mostly of non-metals, VASP's single points repeated 133 of r²SCAN+rVV10's barriers to 0.008 eV on average (1% of their mean size), and 159 reaction energies to 0.012 eV (1%). A finer k-mesh moved such values by under 0.01 eV on average (under 1%), and by 0.17 eV at most.", "Energies are electronic ones, extrapolated to no smearing, with no zero-point, thermal or entropy terms and no spin–orbit coupling. They hold for this slab and coverage, and the slab's size wasn't varied for this case."], "doubts": ["Some of these results are doubtful; see the notes after them."], "reacting_bonds": {"site_and_mechanism": "the group's H leaves with the other site's H", "bonds_to_form": ["H305–H303"], "bonds_to_break": ["Ge304–H305", "Si28–H303"]}, "outcome": "Two saddles were found on the path.", "values": [{"quantity": "barrier", "definition": "The energy of saddle 1 less that of the surface before the step. It's the path's largest rise from a minimum to a later saddle.", "eV": {"r²SCAN+rVV10": 2.29, "HSE06-D3(BJ)": 2.29, "rev-vdW-DF2": 2.16, "RPBE": 2.2}, "agreement": "The slab's 3 methods with dispersion span 0.13 eV, or 6% of r²SCAN+rVV10's value.", "zero_point_term_to_add_eV": {"r²SCAN+rVV10": -0.14}}, {"quantity": "reverse barrier", "definition": "The energy of saddle 1 less that of intermediate 3. It's the largest such rise on the way back from the path's end.", "eV": {"r²SCAN+rVV10": 0.19, "HSE06-D3(BJ)": 0.18, "rev-vdW-DF2": 0.17, "RPBE": 0.25}, "agreement": "The slab's 3 methods with dispersion span 0.02 eV, or 11% of r²SCAN+rVV10's value.", "zero_point_term_to_add_eV": {"r²SCAN+rVV10": 0.04}}, {"quantity": "reaction energy, with further reactions", "definition": "The energy of the products apart less that of the surface before the step. It's negative where the step releases energy. The surface after was relaxed from this path's end, and may not be in its lowest form. It isn't that of the equation as written, since other bonds have changed too (in the surface after the step, H291–Ge304 formed).", "eV": {"r²SCAN+rVV10": 2.19, "HSE06-D3(BJ)": 2.22, "rev-vdW-DF2": 2.12, "RPBE": 1.92}, "agreement": "The slab's 3 methods with dispersion agree on the sign, and span 0.10 eV, or 5% of r²SCAN+rVV10's value. RPBE, without dispersion, has the same sign as r²SCAN+rVV10.", "zero_point_term_to_add_eV": {"r²SCAN+rVV10": -0.21}}, {"quantity": "reaction energy to the lowest product found", "definition": "The same equation's energy, to the lowest product of a separate search over sites and conformers, which a learned potential proposed and DFT relaxed. No path to that product was calculated. This case's series take this value. Its route or site, before it relaxed: the group's H leaves with the other site's H. In it Si28 is bonded to Si59, Si4, Si60 and Ge304; Ge304 is bonded to H305, H307, Si28 and Si27.", "eV": {"r²SCAN+rVV10": 1.01, "HSE06-D3(BJ)": 1.03, "rev-vdW-DF2": 0.88, "RPBE": 0.78}, "agreement": "The slab's 3 methods with dispersion agree on the sign, and span 0.15 eV, or 15% of r²SCAN+rVV10's value. RPBE, without dispersion, has the same sign as r²SCAN+rVV10."}, {"quantity": "reaction energy before anything leaves, with further reactions", "definition": "The energy of the path's end less that of the surface before the step. It isn't that of the equation as written, since other bonds have changed too (in the path's end, H291–Ge304 formed).", "eV": {"r²SCAN+rVV10": 2.15, "HSE06-D3(BJ)": 2.14, "rev-vdW-DF2": 2.06, "RPBE": 1.94}, "agreement": "The slab's 3 methods with dispersion agree on the sign, and span 0.09 eV, or 4% of r²SCAN+rVV10's value. RPBE, without dispersion, has the same sign as r²SCAN+rVV10.", "zero_point_term_to_add_eV": {"r²SCAN+rVV10": -0.18}}, {"quantity": "desorption energy of what leaves, with further reactions", "definition": "The energy of the products apart less that of the path's end. It includes the surface's relaxation afterwards, and no barrier to it was searched for. It isn't that of the equation as written, since other bonds have changed too (in the surface after the step, H291–Ge304 formed; in the path's end, H291–Ge304 formed).", "eV": {"r²SCAN+rVV10": 0.04, "HSE06-D3(BJ)": 0.07, "rev-vdW-DF2": 0.06, "RPBE": -0.02}, "agreement": "The slab's 3 methods with dispersion agree on the sign, and span 0.03 eV.", "zero_point_term_to_add_eV": {"r²SCAN+rVV10": -0.03}}], "rate_constants": {"about": "log₁₀ of rates in s⁻¹ over one saddle at one site, by harmonic transition-state theory. Each takes its method's energies, and r²SCAN+rVV10's quantum vibrations of the atoms that the zero-point terms cover, with those under 50 cm⁻¹ raised to that. The spread is that of the methods with dispersion. It isn't the whole error, since tunnelling, other paths, anharmonic motion and the other atoms' entropy are left out. None is given where a barrier is too low for the theory, or from a molecule that the method binds by under 3kT. They haven't been checked against measurements, and aren't rates of growth or etching.", "tables": [{"of": "From the surface before the step over saddle 1.", "rates": [{"celsius": 400, "log10_per_second": {"r²SCAN+rVV10": -1.9, "HSE06-D3(BJ)": -1.9, "rev-vdW-DF2": -1.0, "RPBE": -1.3}, "spread_in_decades": 0.9}, {"celsius": 600, "log10_per_second": {"r²SCAN+rVV10": 2.0, "HSE06-D3(BJ)": 2.0, "rev-vdW-DF2": 2.7, "RPBE": 2.5}, "spread_in_decades": 0.7}, {"celsius": 800, "log10_per_second": {"r²SCAN+rVV10": 4.5, "HSE06-D3(BJ)": 4.4, "rev-vdW-DF2": 5.0, "RPBE": 4.9}, "spread_in_decades": 0.6}, {"celsius": 1000, "log10_per_second": {"r²SCAN+rVV10": 6.2, "HSE06-D3(BJ)": 6.1, "rev-vdW-DF2": 6.7, "RPBE": 6.5}, "spread_in_decades": 0.6}]}]}, "notes": ["Where two minima follow each other on the path, the saddle between them wasn't located. They can differ in conformation or in bonding."], "states": {"about": "All of these are r²SCAN+rVV10's, unless a key names another method. An atom's number is its place in the cell, and a bonded neighbour is any atom within about 1.3 times the sum of the covalent radii, which at a saddle can be a mere contact. Energies count from the surface before the step, with any arriving gas far away. An imaginary wavenumber is from DFT's curvature along a direction that the optimiser's model gave, so its size is a lower limit. Stiff vibrations are the harmonic ones above 1300 cm⁻¹, of the atoms around the reacting bonds alone. Bader's charges are left out where their basins were doubtful, and on a slab with covalent bonds between like atoms, where their signs can mislead. Löwdin's are on another scale, and are too positive by the electrons that their orbitals miss, as their mean shows. Atoms' moments are Hirshfeld's. A slab's gap and edges are those of the whole thin slab at its k-points, surface states and underside included, so they aren't the material's own. Those points omit Γ, so they can overstate even the slab's gap, and serve only to compare states. Where a molecule has no bound empty level, its LUMO is a state of its box. The dipole is the whole cell's, and is positive where its positive end is on top.", "in_order": [{"state": "the surface before the step", "is": "a minimum", "energy_eV": 0.0, "lengths_Å": {"H305–H303": 3.02, "Ge304–H305": 1.53, "Si28–H303": 1.5}, "stiff_vibrations_per_cm": [2114, 2124, 2136, 2140, 2161, 2211], "bonded_neighbours_Å": {"Si28": "H303 1.50, Si59 2.34, Si4 2.36, Si60 2.37", "H303": "Si28 1.50", "Ge304": "H305 1.53, H307 1.53, H306 1.53, Si27 2.39", "H305": "Ge304 1.53"}, "loewdin_charges_e": {"Si28": 0.13, "H303": -0.05, "Ge304": 0.24, "H305": -0.04, "mean of all atoms": 0.04}, "gap_eV": {"r²SCAN+rVV10": 1.97, "HSE06-D3(BJ)": 2.43}, "band_edges_from_the_vacuum_eV": {"r²SCAN+rVV10": {"highest_filled": -5.4, "lowest_empty": -3.43}, "HSE06-D3(BJ)": {"highest_filled": -5.66, "lowest_empty": -3.23}}, "dipole_e_Å": 0.42}, {"state": "the path's start", "is": "a minimum", "energy_eV": 0.0, "lengths_Å": {"H305–H303": 3.27, "Ge304–H305": 1.53, "Si28–H303": 1.5}}, {"state": "intermediate 1", "is": "a minimum", "energy_eV": 0.01, "lengths_Å": {"H305–H303": 2.76, "Ge304–H305": 1.53, "Si28–H303": 1.5}}, {"state": "saddle 1", "is": "a saddle", "energy_eV": 2.29, "lengths_Å": {"H305–H303": 0.76, "Ge304–H305": 2.53, "Si28–H303": 2.53}, "angles_deg": {"Ge304–H305–H303": 131, "Si28–H303–H305": 148}, "imaginary_wavenumber_per_cm": 104, "stiff_vibrations_per_cm": [2052, 2086, 2097, 2160, 3930], "bonded_neighbours_Å": {"Si28": "Si59 2.33, Si4 2.34, Si60 2.35", "H303": "H305 0.76", "Ge304": "H306 1.53, H307 1.54, Si27 2.36", "H305": "H303 0.76"}, "loewdin_charges_e": {"Si28": 0.0, "H303": 0.01, "Ge304": 0.12, "H305": 0.02, "mean of all atoms": 0.04}, "moments_muB": {"cell": 0.0, "Ge304": -0.53, "Si28": 0.49}, "gap_eV": {"r²SCAN+rVV10": 1.06, "HSE06-D3(BJ)": 1.36}, "dipole_e_Å": 0.41}, {"state": "intermediate 2", "is": "a minimum", "energy_eV": 2.1, "lengths_Å": {"H305–H303": 0.74, "Ge304–H305": 5.59, "Si28–H303": 3.84}, "other_bonds_since_the_reactants": "Si23–Ge304 formed"}, {"state": "intermediate 3", "is": "a minimum", "energy_eV": 2.1, "lengths_Å": {"H305–H303": 0.74, "Ge304–H305": 6.19, "Si28–H303": 3.25}, "stiff_vibrations_per_cm": [2047, 2080, 2098, 2162, 4384], "bonded_neighbours_Å": {"Si28": "Si59 2.32, Si4 2.34, Si60 2.35", "H303": "H305 0.74", "Ge304": "H307 1.54, H306 1.54, Si27 2.35", "H305": "H303 0.74"}, "loewdin_charges_e": {"Si28": 0.0, "H303": 0.02, "Ge304": 0.13, "H305": 0.04, "mean of all atoms": 0.04}, "moments_muB": {"cell": 0.0, "Si28": 0.55, "Ge304": -0.45}, "gap_eV": {"r²SCAN+rVV10": 0.86, "HSE06-D3(BJ)": 1.16}, "dipole_e_Å": 0.42}, {"state": "saddle 2", "is": "a saddle", "energy_eV": 2.2, "lengths_Å": {"H305–H303": 0.74, "Ge304–H305": 5.81, "Si28–H303": 3.23}, "angles_deg": {"Ge304–H305–H303": 24, "Si28–H303–H305": 146}, "imaginary_wavenumber_per_cm": 455, "stiff_vibrations_per_cm": [2047, 2083, 2161, 4377], "bonded_neighbours_Å": {"Si28": "Si59 2.32, Si4 2.34, Si60 2.36", "H303": "H305 0.74", "Ge304": "H307 1.54, H306 1.54, H291 1.89, Si27 2.38", "H305": "H303 0.74"}, "loewdin_charges_e": {"Si28": -0.01, "H303": 0.02, "Ge304": 0.19, "H305": 0.04, "mean of all atoms": 0.04}, "moments_muB": {"cell": 0.0, "Si28": 0.53, "Ge304": -0.32, "Si23": -0.2}, "gap_eV": {"r²SCAN+rVV10": 0.63, "HSE06-D3(BJ)": 0.85}, "dipole_e_Å": 0.45, "other_bonds_since_the_reactants": "H291–Ge304 formed"}, {"state": "the path's end", "is": "a minimum", "energy_eV": 2.15, "lengths_Å": {"H305–H303": 0.74, "Ge304–H305": 5.84, "Si28–H303": 3.18}, "stiff_vibrations_per_cm": [1536, 2091, 2111, 2162, 4374], "bonded_neighbours_Å": {"Si28": "Si59 2.32, Si4 2.34, Si60 2.35", "H303": "H305 0.74", "Ge304": "H307 1.53, H306 1.53, H291 1.58, Si27 2.37", "H305": "H303 0.74"}, "loewdin_charges_e": {"Si28": 0.0, "H303": 0.02, "Ge304": 0.25, "H305": 0.04, "mean of all atoms": 0.04}, "moments_muB": {"cell": 0.0, "Si28": 0.56, "Si23": -0.45, "Ge304": -0.11}, "gap_eV": {"r²SCAN+rVV10": 0.8, "HSE06-D3(BJ)": 1.09}, "dipole_e_Å": 0.45, "other_bonds_since_the_reactants": "H291–Ge304 formed, and Si23–H291 parted"}, {"state": "the surface after the step", "is": "a minimum", "stiff_vibrations_per_cm": [1513, 2091, 2110, 2160], "bonded_neighbours_Å": {"Si28": "Si59 2.32, Si4 2.34, Si60 2.35", "Ge304": "H307 1.53, H306 1.53, H291 1.59, Si27 2.37"}, "loewdin_charges_e": {"Si28": 0.01, "Ge304": 0.25, "mean of all atoms": 0.04}, "moments_muB": {"cell": 0.0, "Si28": 0.57, "Si23": -0.45, "Ge304": -0.11}, "gap_eV": {"r²SCAN+rVV10": 0.81, "HSE06-D3(BJ)": 1.1}, "band_edges_from_the_vacuum_eV": {"r²SCAN+rVV10": {"highest_filled": -4.73, "lowest_empty": -3.92}, "HSE06-D3(BJ)": {"highest_filled": -4.86, "lowest_empty": -3.77}}, "dipole_e_Å": 0.45, "other_bonds_since_the_reactants": "H291–Ge304 formed, and Si23–H291 parted"}, {"state": "the leaving gas", "is": "a molecule of H₂", "lengths_Å": {"H305–H303": 0.74}, "stiff_vibrations_per_cm": [4429], "bonded_neighbours_Å": {"H303": "H305 0.74", "H305": "H303 0.74"}, "loewdin_charges_e": {"H303": 0.04, "H305": 0.04, "mean of all atoms": 0.04}, "homo_lumo_gap_eV": {"r²SCAN+rVV10": 10.91, "HSE06-D3(BJ)": 11.49}}]}, "structures": {"about": "Positions in Å of the reacting groups and the atoms that hold them, with the vacuum along +z. The slab is periodic in its plane, so two bonded atoms may be printed a cell apart. The minima and saddles are r²SCAN+rVV10's.", "the path's start": "Si4 10.81 15.42 14.99; Si27 7.73 13.54 13.82; Si28 11.46 13.49 13.79; Si59 9.59 13.35 12.39; Si60 13.45 13.48 12.50; H291 7.75 9.25 15.02; H303 11.47 12.29 14.69; Ge304 7.42 12.07 15.67; H305 8.68 11.31 16.08; H306 7.00 12.97 16.84; H307 6.28 11.08 15.44", "saddle 1": "Si4 10.81 15.42 15.01; Si27 7.73 13.54 13.80; Si28 11.47 13.55 13.76; Si59 9.60 13.37 12.38; Si60 13.45 13.48 12.50; H291 7.72 9.30 15.04; H303 10.51 11.75 15.25; Ge304 7.43 11.89 15.46; H305 9.91 11.35 15.47; H306 7.90 12.36 16.85; H307 5.97 11.43 15.58", "saddle 2": "Si4 10.81 15.39 15.01; Si27 7.77 13.48 13.78; Si28 11.45 13.52 13.75; Si59 9.62 13.39 12.33; Si60 13.45 13.47 12.51; H291 7.69 9.90 14.86; H303 12.96 12.58 16.45; Ge304 8.02 11.70 15.33; H305 13.51 12.72 16.93; H306 9.50 11.55 15.70; H307 7.21 11.91 16.62", "the path's end": "Si4 10.81 15.40 15.00; Si27 7.76 13.51 13.78; Si28 11.46 13.54 13.74; Si59 9.61 13.37 12.35; Si60 13.46 13.47 12.50; H291 7.69 10.39 14.97; H303 12.87 12.61 16.44; Ge304 7.82 11.87 15.50; H305 13.41 12.74 16.94; H306 9.15 11.97 16.25; H307 6.68 12.12 16.50"}, "notes_on_the_results": {"doubts": ["On this path the group's Ge atom doesn't bond to the site that has lost its H. So the path's reaction energy, and any reverse barrier, are those of a form that lies well above the lowest product.", "By the path's end, H291–Ge304 formed, and Si23–H291 parted too. The equation doesn't show that, and the energies include it."]}, "run_times": ["relaxations with the learned potential PET-MAD and D3(BJ) (307 atoms): 45 s on 8 vCPUs (Intel Xeon).", "search for the step's paths with the learned potential PET-MAD and D3(BJ) (307 atoms): 4,692 s on 16 vCPUs (Intel Xeon).", "r²SCAN+rVV10 relaxation in our DFT code, with the learned potential PET-MAD choosing the steps (307 atoms): 408 s on 16 vCPUs (Intel Xeon).", "a run of our DFT code that needed more memory, 4 runs (305 to 307 atoms): 138 to 390 s each on 16 vCPUs (AMD EPYC, Intel Xeon).", "r²SCAN+rVV10 single point in our DFT code, with a search for lower electronic states, 11 runs (305 to 307 atoms): 170 to 762 s each on 32 vCPUs (AMD EPYC, Intel Xeon).", "r²SCAN+rVV10 search for saddles and their ends in our DFT code, with the learned potential PET-MAD choosing the steps (307 atoms): 16,526 s on 32 vCPUs (AMD EPYC).", "r²SCAN+rVV10 relaxation in our DFT code, with the learned potential PET-MAD choosing the steps, 2 runs (305 atoms): 334 to 440 s each on 32 vCPUs (AMD EPYC).", "r²SCAN+rVV10 relaxation of a molecule in our DFT code, with the learned potential PET-MAD choosing the steps (2 atoms): 19 s on 8 vCPUs (AMD EPYC).", "r²SCAN+rVV10 single point of a molecule in our DFT code, with a search for lower electronic states (2 atoms): 24 s on 8 vCPUs (AMD EPYC).", "rev-vdW-DF2 single point of a molecule in our DFT code, with a search for lower electronic states (2 atoms): 17 s on 8 vCPUs (AMD EPYC).", "RPBE single point of a molecule in our DFT code, with a search for lower electronic states (2 atoms): 10 s on 8 vCPUs (AMD EPYC).", "HSE06-D3(BJ) single point of a molecule in our DFT code, with a search for lower electronic states (2 atoms): 17 s on 8 vCPUs (AMD EPYC).", "rev-vdW-DF2 single point in our DFT code, with a search for lower electronic states, 3 runs (305 to 307 atoms): 207 to 412 s each on 32 vCPUs (AMD EPYC, Intel Xeon).", "RPBE single point in our DFT code, with a search for lower electronic states, 2 runs (305 to 307 atoms): 350 to 841 s each on 16 vCPUs (AMD EPYC, Intel Xeon).", "HSE06-D3(BJ) single point in our DFT code, with a search for lower electronic states, 2 runs (307 atoms): 49 to 56 s each on one H200.", "rev-vdW-DF2 single points on 4 structures in our DFT code, with a search for lower electronic states (307 atoms): 1,741 s on 32 vCPUs (AMD EPYC).", "RPBE single points on 4 structures in our DFT code, with a search for lower electronic states (307 atoms): 1,664 s on 32 vCPUs (AMD EPYC).", "HSE06-D3(BJ) single points on 4 structures in our DFT code, with a search for lower electronic states (307 atoms): 186 s on one H200.", "r²SCAN+rVV10 force constants by finite differences in our DFT code, 5 runs (305 to 307 atoms): 8,331 to 10,568 s each on 32 vCPUs (Intel Xeon).", "r²SCAN+rVV10 force constants by finite differences in our DFT code (2 atoms): 34 s on 8 vCPUs (AMD EPYC).", "r²SCAN+rVV10 force constants by finite differences in our DFT code (307 atoms): 7,988 s on 16 vCPUs (Intel Xeon).", "RPBE single point in our DFT code, with a search for lower electronic states (307 atoms): 418 s on 32 vCPUs (AMD EPYC).", "search for the lowest product with the learned potential PET-MAD and D3(BJ) (307 atoms): 674 s on 16 vCPUs (AMD EPYC).", "HSE06-D3(BJ) single point in our DFT code, with a search for lower electronic states (305 atoms): 2,045 s on 32 vCPUs (Intel Xeon).", "a run of our DFT code that needed more memory (305 atoms): 2,187 s on 32 vCPUs (Intel Xeon).", "a run of our DFT code that needed more memory (305 atoms): 2,157 s on 60 vCPUs (Intel Xeon).", "ωB97M-V single point in our DFT code, with a search for lower electronic states (305 atoms): 8,445 s on 32 vCPUs (Intel Xeon)."]}